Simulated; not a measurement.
{"formula": "NaScCl4", "space_group": "C2/c", "property": "effective masses", "method": {"name": "r²SCAN+rVV10 without spin–orbit coupling or phonons, as the bare bands' conductivity masses, averaged over each edge's carriers at 300 K", "program": "The DFT code and BoltzTraP2 26.3.1"}, "notes": ["A carrier's mass is the harmonic mean over directions.", "The distance to the next band is the least at one k-point, among the states within 0.1 eV of the edge.", "Coordinates of k are in the reciprocal axes of the conventional cell.", "The remaining notes are on the crystal's structure and ground state.", "The gap of a halide in r²SCAN+rVV10 is typically 25 to 35% too narrow, by our tests."], "caution": "Some of these results are doubtful; see the notes after them.", "values": {"electron_mass_mₑ": 4.1, "electron_masses_by_direction_mₑ": {"at 6° from c": 2.2, "along b": 6.3, "at 6° from the normal to the bc plane": 7.5}, "electron_density_of_states_mass_mₑ": 6.3, "effective_density_of_conduction_states_at_300_K_per_cm3": 4e+20, "conduction_bottom_at": "near k = (0.09, 1, 0.45)", "distance_to_the_next_conduction_band_eV": 0.0, "hole_mass_mₑ": 2.6, "hole_masses_by_direction_mₑ": {"along a": 1.2, "along b": 3.4, "normal to the ab plane": 16}, "hole_density_of_states_mass_mₑ": 3.4, "effective_density_of_valence_states_at_300_K_per_cm3": 1.6e+20, "valence_top_at": "zone-boundary point k = (0, 1, 0)", "distance_to_the_next_valence_band_eV": 0.0}, "structure": {"cell": {"a": 7.293, "b": 15.343, "c": 6.414, "beta": 122.44}, "sites": [["Na", "4e", 0, 0.1975, 0.25], ["Sc", "4e", 0, 0.9323, 0.25], ["Cl", "8f", 0.2241, 0.0543, 0.2129], ["Cl", "8f", 0.2408, 0.1745, 0.7493]], "relaxed_in": "r²SCAN+rVV10", "starting_structure": "a calculated one from the Alexandria database"}, "ground_state": {"method": "r²SCAN+rVV10", "program": "dft", "energy_above_hull_meV_per_atom": 27, "magnetic_order": "none"}, "notes_on_the_results": {"notes": ["The remaining notes are on the crystal's structure and ground state.", "Another structure of this formula, a measured one (COD 8103977) in space group Pbcn, lies 26 meV per atom below the crystal."], "on_the_method": {"known_error": "We have no test on bands as narrow as its electrons', whose masses depend strongly on the functional, and whose real carriers often hop as small polarons, while in our tests the holes' masses of nine semiconductors were 13% off HSE06's."}}, "run_times": {"this_property": ["r²SCAN+rVV10 single point with band energies, 5 runs (12 atoms, 40 k-points): from 5 s (bands at 64 k-points) to 25 s (bands at 320 k-points) on 16 vCPUs (Intel Xeon), summing to 81 s.", "r²SCAN+rVV10 single point with band energies (12 atoms, 40 k-points, bands at 1 k-point): 10 s on 4 vCPUs (Intel Xeon).", "BoltzTraP2, band interpolation and Boltzmann transport (12 atoms, 9 bands, 580 irreducible k-points): 11 s on 4 vCPUs (AMD EPYC).", "Together these used 23 vCPU-minutes."]}}